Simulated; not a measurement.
{"material": "amorphous SiO₂/largely crystalline HfO₂ with an oxide layer of 75% Al and 25% Li", "family": "dipole layers between amorphous silica and largely crystalline hafnia", "design": {"dopant": "Al", "codopant": "Li", "share": 25}, "added_cations_1e14_per_cm2": {"Al": 5.44, "Li": 1.81}, "method": "Learned potentials made this structure. NEP89 quenched the two films, and PET-MAD relaxed them, and then, with every mass set to 25 u, melted the middle of the stack at 5000 K, held it at 3200 K for 4.5 ps, cooled it to 1400 K in 9 ps and then to 100 K, and relaxed it. r²SCAN at 500 eV (PAW, Γ point, dipole correction) then relaxed it for up to 12 steps, towards 0.12 eV/Å. Atoms tagged 0 stayed where the potentials put them, and those tagged 2 moved as one body. The undoped stacks' and crystalline oxides' values were calculated beforehand in the DFT code, with the same PAW files. A threshold shift is the vacuum step of a blank, which is the same stack with a layer of HfO₂, less this stack's.", "check_against_measurements": "This method missed its check: for six elements, differences between mean shifts were 0.32 V off, where 0.25 was allowed and predicting no change gives 0.44. That supports a large change's direction, and not its size. The other quantities are unchecked. Measured with Al alone, in other stacks: +40 mV for each 10¹⁴/cm² (Suarez-Segovia et al., IEEE Electron Device Letters), and +0.12 V for 0.56 nm of its oxide (Zheng et al., IEEE Transactions on Electron Devices, 2022). No measured shift was compared for Li.", "limits": "There is no silicon channel, gate metal or fixed charge, and the layer was put at the interface by hand. The potentials have no explicit long-range electrostatics. PET-MAD's energies favour large dipoles more than r²SCAN's do, so it probably exaggerates differences between layers. The slab's free faces can set its gap. The melt's height is fixed by an assumed volume for each oxide, which the added thickness mostly repeats.", "note": "This is one small glass. Its step scatters from glass to glass by 0.6 to 1.2 V, depending on the layer, so only the mean of many is a prediction. A state's shares are as the DFT code divides it among the atoms, and another division would give other shares.", "zero_of_the_shifts": "The blank only adds HfO₂ to HfO₂, which should shift nothing, yet its vacuum step lies 0.26 ± 0.05 V from that of the stack with no layer, for an unknown cause. So the zero of these shifts is unsure by about that much, and those from the blank were mostly more negative than the measured ones.", "threshold_shift_of_all_cells_V": {"mean": -0.305, "standard_error": 0.081, "cells": 128, "mean_from_the_stack_with_no_layer": -0.041}, "r2SCAN": {"vacuum_step_hafnia_less_silica_eV": -2.257, "slab_gap_eV": 2.956, "highest_filled_state_shares": {"O": 0.93, "Si": 0.05, "Hf": 0.0, "Li": 0.02, "Al": 0.0}, "lowest_empty_state_shares": {"O": 0.39, "Si": 0.0, "Hf": 0.61, "Li": 0.0, "Al": 0.0}, "threshold_shift_V": 1.028, "largest_force_left_eV_per_angstrom": 0.292, "dopants": {"Al": {"effective_coordination_number": 3.87, "oxygen_bond_angstrom": 1.771, "share_of_its_oxygens_on_Si": 0.35, "share_of_its_oxygens_on_Hf": 0.75}, "Li": {"effective_coordination_number": 3.09, "oxygen_bond_angstrom": 1.997, "share_of_its_oxygens_on_Si": 0.5, "share_of_its_oxygens_on_Hf": 0.62}}, "Si_O_Si_bridges": 42, "oxygens_on_one_Si": 12, "O_O_bonds": 0}, "structure_from_the_learned_potentials": {"cell_angstrom": [10.5, 10.5, 28.0], "elements": "O Si O O Si Si O O O O O Si O Si O Si O O Si O O O O Si Si O Si O Si O Si O O O Si Si O O Si O O O Si O Si O Si Si Si O O O Si Si O O O Si O O O O O O O Si O O O O O O O O O Hf Hf O O O O O O O O Hf O O O O O O O Hf O O O O O O Hf Hf O O O O Hf O Hf Hf O O O Hf Hf O O O O Hf O O O Hf O Hf O O O Hf Hf Hf O Hf O Hf O Hf Hf Hf Hf O O Hf Li O O O Al Al Al Al Li Al O Al O O O O O O", "tags": "100000110010011000101101101111001010101110010001001100001110001000001010212211122222122112221212211112211111122111121221112122222222221111221111111111111111111111", "positions_angstrom": [[8.279, 9.55, 9.665], [5.124, 1.172, 6.231], [5.323, 3.706, 8.569], [8.865, 1.651, 5.934], [7.66, 2.62, 6.453], [10.136, 1.412, 6.904], [2.668, 2.5, 11.733], [3.726, 0.484, 10.334], [8.237, 4.099, 6.201], [4.528, 6.225, 8.575], [10.402, 8.968, 12.008], [8.641, 9.618, 8.061], [7.549, 8.554, 5.209], [3.282, 1.024, 11.767], [0.086, 1.143, 10.25], [0.167, 6.698, 8.595], [8.772, 8.165, 7.359], [3.753, 8.69, 9.036], [2.874, 9.966, 9.378], [9.89, 0.076, 7.782], [7.281, 3.593, 12.516], [9.403, 7.429, 15.567], [0.75, 8.021, 7.799], [9.69, 7.512, 11.58], [1.544, 9.153, 11.839], [2.434, 0.303, 8.095], [7.157, 8.724, 10.594], [8.104, 7.788, 11.503], [2.144, 3.862, 10.968], [3.29, 4.372, 9.97], [5.025, 7.752, 8.62], [9.002, 6.321, 5.391], [6.294, 2.116, 10.36], [10.246, 2.674, 7.933], [7.009, 3.625, 14.12], [6.013, 2.256, 8.766], [2.25, 0.003, 12.501], [3.163, 4.462, 7.172], [10.221, 2.542, 9.658], [1.995, 4.777, 12.314], [6.181, 9.572, 11.522], [3.552, 1.296, 5.851], [1.809, 5.321, 6.87], [2.227, 7.862, 12.464], [9.44, 5.14, 6.419], [1.423, 5.681, 8.423], [2.34, 0.419, 6.485], [1.54, 4.372, 13.822], [8.935, 7.883, 5.75], [7.305, 10.165, 7.336], [1.692, 9.322, 10.247], [7.646, 5.013, 14.835], [4.047, 4.688, 8.564], [1.264, 8.144, 6.25], [5.156, 1.198, 7.869], [0.493, 4.634, 6.149], [6.26, 7.82, 9.63], [7.606, 2.49, 11.32], [8.779, 3.027, 10.368], [9.471, 5.82, 7.897], [0.996, 1.225, 6.079], [10.416, 8.448, 5.346], [9.856, 6.463, 12.778], [2.024, 6.709, 6.003], [6.22, 2.295, 5.741], [6.49, 9.203, 6.288], [7.465, 2.416, 8.057], [5.609, 8.139, 7.144], [10.277, 7.046, 10.128], [2.268, 9.375, 5.963], [0.771, 3.693, 10.181], [5.518, 10.246, 5.554], [4.576, 5.002, 22.741], [6.144, 6.901, 16.86], [7.061, 10.25, 20.973], [8.536, 3.251, 22.36], [10.287, 6.681, 18.527], [2.906, 0.347, 17.816], [8.264, 6.804, 18.284], [1.811, 3.247, 20.974], [4.578, 8.499, 22.737], [7.058, 3.252, 20.977], [9.783, 3.259, 20.773], [4.579, 1.5, 22.738], [0.024, 3.907, 14.017], [5.946, 5.002, 21.267], [4.536, 10.253, 20.78], [8.219, 9.502, 17.574], [7.789, 1.112, 12.162], [1.811, 6.747, 20.976], [2.136, 1.495, 22.788], [9.831, 1.503, 22.726], [5.761, 1.385, 19.175], [0.697, 4.998, 21.259], [3.914, 1.336, 15.315], [7.39, 8.502, 22.788], [2.135, 4.995, 22.789], [0.397, 1.501, 19.147], [3.935, 6.658, 14.38], [3.824, 8.996, 15.994], [2.139, 8.8, 17.036], [0.7, 8.497, 21.257], [4.532, 6.753, 20.782], [5.724, 5.194, 19.183], [6.214, 10.37, 14.418], [5.842, 0.015, 16.959], [7.774, 0.604, 15.975], [1.013, 3.128, 17.034], [4.943, 5.644, 15.621], [0.701, 1.497, 21.256], [7.391, 1.5, 22.787], [7.439, 2.334, 14.97], [4.639, 1.317, 12.73], [9.845, 10.364, 18.537], [5.656, 3.299, 18.542], [2.136, 8.499, 22.788], [2.679, 3.427, 14.562], [7.06, 6.75, 20.978], [1.813, 10.248, 20.971], [2.617, 2.066, 16.806], [9.67, 5.024, 16.801], [5.932, 8.461, 19.005], [9.829, 5.003, 22.733], [9.981, 3.172, 18.36], [9.831, 8.499, 22.728], [8.537, 6.749, 22.361], [4.531, 3.256, 20.782], [9.784, 6.752, 20.772], [7.389, 5.0, 22.791], [3.281, 3.246, 22.366], [8.537, 10.249, 22.358], [5.948, 1.5, 21.266], [9.787, 10.251, 20.772], [3.283, 10.247, 22.364], [0.299, 8.575, 19.137], [7.722, 5.196, 17.118], [3.713, 5.817, 17.131], [4.58, 6.82, 18.621], [3.283, 6.747, 22.366], [5.949, 8.501, 21.266], [4.658, 10.223, 18.616], [8.958, 1.468, 17.451], [0.43, 4.916, 19.15], [9.692, 5.722, 14.585], [1.661, 5.214, 16.766], [5.339, 3.852, 14.229], [0.421, 9.903, 16.879], [5.994, 4.134, 16.734], [6.316, 0.292, 12.716], [2.331, 7.325, 14.098], [4.832, 10.301, 15.5], [7.213, 8.121, 17.789], [9.464, 0.126, 11.201], [10.2, 8.985, 15.415], [3.835, 3.056, 17.845], [4.139, 2.541, 14.035], [1.395, 8.534, 15.022], [1.309, 6.999, 17.318], [7.93, 3.74, 18.408], [3.408, 8.444, 18.685], [1.417, 5.824, 14.651], [9.069, 10.196, 14.91]]}, "structure_after_r2SCAN": {"cell_angstrom": [10.5, 10.5, 28.0], "elements": "O Si O O Si Si O O O O O Si O Si O Si O O Si O O O O Si Si O Si O Si O Si O O O Si Si O O Si O O O Si O Si O Si Si Si O O O Si Si O O O Si O O O O O O O Si O O O O O O O O O Hf Hf O O O O O O O O Hf O O O O O O O Hf O O O O O O Hf Hf O O O O Hf O Hf Hf O O O Hf Hf O O O O Hf O O O Hf O Hf O O O Hf Hf Hf O Hf O Hf O Hf Hf Hf Hf O O Hf Li O O O Al Al Al Al Li Al O Al O O O O O O", "tags": "100000110010011000101101101111001010101110010001001100001110001000001010212211122222122112221212211112211111122111121221112122222222221111221111111111111111111111", "positions_angstrom": [[8.303, 9.536, 9.657], [5.124, 1.172, 6.231], [5.323, 3.706, 8.569], [8.865, 1.651, 5.934], [7.66, 2.62, 6.453], [10.136, 1.412, 6.904], [2.605, 2.438, 11.634], [3.758, 0.467, 10.308], [8.237, 4.099, 6.201], [4.528, 6.225, 8.575], [10.464, 8.964, 12.025], [8.641, 9.618, 8.061], [7.549, 8.554, 5.209], [3.292, 1.01, 11.727], [0.079, 1.176, 10.26], [0.167, 6.698, 8.595], [8.772, 8.165, 7.359], [3.753, 8.69, 9.036], [2.883, 9.967, 9.364], [9.89, 0.076, 7.782], [7.38, 3.665, 12.397], [9.868, 7.487, 15.721], [0.75, 8.021, 7.799], [9.705, 7.539, 11.583], [1.6, 9.117, 11.802], [2.434, 0.303, 8.095], [7.174, 8.715, 10.554], [8.118, 7.824, 11.517], [2.144, 3.834, 10.915], [3.308, 4.352, 9.958], [5.025, 7.752, 8.62], [9.002, 6.321, 5.391], [6.307, 2.12, 10.356], [10.246, 2.674, 7.933], [7.148, 3.649, 13.996], [6.013, 2.256, 8.766], [2.316, -0.048, 12.489], [3.163, 4.462, 7.172], [10.233, 2.56, 9.627], [2.028, 4.758, 12.244], [6.177, 9.608, 11.408], [3.552, 1.296, 5.851], [1.809, 5.321, 6.87], [2.299, 7.794, 12.333], [9.44, 5.14, 6.419], [1.423, 5.681, 8.423], [2.34, 0.419, 6.485], [1.594, 4.318, 13.742], [8.935, 7.883, 5.75], [7.305, 10.165, 7.336], [1.679, 9.354, 10.22], [7.674, 5.075, 14.729], [4.047, 4.688, 8.564], [1.264, 8.144, 6.25], [5.156, 1.198, 7.869], [0.493, 4.634, 6.149], [6.278, 7.783, 9.618], [7.663, 2.537, 11.23], [8.793, 3.095, 10.261], [9.471, 5.82, 7.897], [0.996, 1.225, 6.079], [10.416, 8.448, 5.346], [9.87, 6.536, 12.822], [2.024, 6.709, 6.003], [6.22, 2.295, 5.741], [6.49, 9.203, 6.288], [7.465, 2.416, 8.057], [5.609, 8.139, 7.144], [10.274, 7.051, 10.133], [2.268, 9.375, 5.963], [0.772, 3.719, 10.132], [5.518, 10.246, 5.554], [4.947, 5.038, 22.387], [6.406, 6.937, 16.595], [7.431, 10.287, 20.62], [8.906, 3.287, 22.006], [10.552, 6.688, 18.04], [3.149, 0.278, 17.74], [8.484, 6.799, 18.103], [2.181, 3.284, 20.621], [4.949, 8.536, 22.384], [7.428, 3.288, 20.624], [10.153, 3.296, 20.419], [4.949, 1.537, 22.384], [0.048, 3.936, 13.936], [6.316, 5.038, 20.914], [4.906, 10.289, 20.427], [8.577, 9.486, 17.296], [7.869, 1.16, 12.066], [2.181, 6.784, 20.623], [2.507, 1.532, 22.434], [10.201, 1.539, 22.373], [5.895, 1.5, 18.81], [1.068, 5.034, 20.906], [4.022, 1.276, 15.251], [7.761, 8.538, 22.435], [2.506, 5.032, 22.436], [0.819, 1.543, 18.759], [4.112, 6.617, 14.238], [4.213, 9.003, 16.063], [2.405, 8.778, 16.938], [1.071, 8.533, 20.903], [4.902, 6.789, 20.428], [6.087, 5.18, 18.827], [6.39, 10.42, 14.209], [6.203, 0.07, 16.716], [8.045, 0.629, 15.739], [1.049, 3.117, 16.582], [5.281, 5.637, 15.349], [1.071, 1.533, 20.903], [7.762, 1.536, 22.434], [7.679, 2.379, 14.796], [4.666, 1.338, 12.648], [10.157, 10.42, 18.226], [5.321, 3.311, 18.264], [2.507, 8.535, 22.434], [2.718, 3.31, 14.388], [7.43, 6.787, 20.624], [2.184, 10.284, 20.618], [2.45, 1.792, 16.594], [9.745, 5.046, 16.645], [6.277, 8.5, 18.682], [10.2, 5.039, 22.38], [10.253, 3.235, 18.095], [10.201, 8.536, 22.375], [8.907, 6.785, 22.007], [4.901, 3.292, 20.429], [10.154, 6.788, 20.418], [7.759, 5.037, 22.437], [3.652, 3.283, 22.013], [8.907, 10.285, 22.004], [6.318, 1.536, 20.912], [10.157, 10.288, 20.418], [3.653, 10.283, 22.01], [0.675, 8.614, 18.693], [7.784, 5.076, 17.174], [4.1, 5.69, 16.935], [4.924, 6.874, 18.299], [3.653, 6.783, 22.013], [6.319, 8.537, 20.912], [4.95, 10.196, 18.302], [9.223, 1.462, 17.208], [0.782, 4.968, 18.78], [9.832, 5.722, 14.607], [2.224, 5.041, 16.802], [5.464, 3.797, 14.11], [0.847, 10.162, 16.557], [6.127, 3.989, 16.576], [6.36, 0.367, 12.53], [2.49, 7.218, 13.952], [5.087, 10.32, 15.347], [7.551, 8.114, 17.469], [9.526, 0.178, 11.291], [10.541, 9.059, 15.227], [3.547, 3.032, 17.582], [4.23, 2.511, 13.994], [1.729, 8.539, 14.887], [1.765, 6.904, 17.083], [8.302, 3.668, 18.316], [3.7, 8.401, 18.561], [1.547, 5.775, 14.551], [9.335, 10.166, 14.682]]}, "run_times": ["melt and quench of 2 cells with the learned potential PET-MAD, 64 runs (162 atoms): 2,732 to 5,122 s each on 4 vCPUs (AMD EPYC, Intel Xeon).", "r²SCAN relaxation, 128 runs (162 atoms): 128 to 1,038 s each on 16 vCPUs (AMD EPYC, Intel Xeon).", "HSE06 single point, 4 runs (162 atoms): 562 to 957 s each on 16 vCPUs (AMD EPYC, Intel Xeon)."]}